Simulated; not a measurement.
{"formula": "CeRuSiH", "space_group": "P4/nmm", "property": "Mössbauer parameters", "of": {"nucleus": "99Ru"}, "method": {"name": "r²SCAN", "program": "dft", "known_error": "In our tests its isomer shifts missed 11 measured ones by 0.06 mm/s on average, of a range of 1.9."}, "notes": ["The parameters are for atoms at rest. Velocities are for the γ ray of 89.4 keV. The coupling is eQVzz, for the excited level's tabulated quadrupole moment Q of +231 mb (Stone, IAEA, INDC(NDS)-0833, 2021).", "The hyperfine field rests on the calculated magnetic order, leaves out its orbital and dipolar parts, which can be as large, and isn't given as a value. In our tests on two oxides, with parallel spins, it was 0.9 and 2.9 times the measured one.", "The isomer shift is against Ru metal, from the density at the nucleus by a straight line that is fitted to the measured shifts of 11 sites. Four of those are complex ions, which we calculated in salts of our own choice. We haven't compared this nucleus's calculated couplings with measured ones.", "Spin–orbit coupling is left out, which can move the gradients at and beside Ce. In our tests it moved some heavy elements' by next to nothing, and Bi's in Bi₂Se₃ by over half.", "The gradients are those of the magnetic state, whose order, uneven filling of the orbitals or slight distortion can give a site a gradient or an asymmetry that the structure's symmetry forbids.", "The remaining notes are on the crystal's structure and ground state.", "r²SCAN leaves the 4f electron of trivalent Ce at the Fermi level, which can make an insulator a metal. A partly filled 4f shell has several states in r²SCAN, and a calculation can end in one that is up to 0.1 eV per atom above the lowest.", "r²SCAN can give a metal moments that are too large, or that the real one lacks, and can choose the wrong order."], "values": {"sites": {"Ru": {"isomer_shift_mm_per_s": -0.26, "quadrupole_coupling_mm_per_s": 0.7, "Vzz_1e21_V_per_m2": 9.04, "asymmetry": 0.01, "Vzz_axis": "along c", "contact_hyperfine_field_T": null}}}, "structure": {"origin_choice": 2, "cell": {"a": 4.181, "c": 7.414}, "sites": [["Ce", "2c", 0.25, 0.25, 0.3302], ["Ru", "2a", 0.75, 0.25, 0], ["Si", "2c", 0.25, 0.25, 0.8498], ["H", "2b", 0.75, 0.25, 0.5]], "relaxed_in": "r²SCAN", "starting_structure": "a calculated one from the Materials Project"}, "ground_state": {"method": "r²SCAN", "program": "dft", "energy_above_hull_meV_per_atom": 15, "magnetic_order": "antiferromagnetic"}, "notes_on_the_results": {"notes": ["At Ru the calculation gives a contact hyperfine field of size 0.4 T.", "By Löwdin's projections, Ru's d orbitals hold 7.52 electrons, and dxy + dx²−y² − (dxz + dyz)/2 − dz² is −0.18, with z along the axis of Vzz. These counts move charge from anions to cations, so they compare only between sites with like neighbours, and to about 0.03 electron. A positive imbalance makes Vzz more positive, but uneven p orbitals, which aren't counted, often outweigh it."]}, "run_times": {"this_property": ["r²SCAN single point with electric field gradients, 2 runs (16 atoms, spin-polarised): 2.5 min (336 k-points) and 3.6 min (720 k-points) on 16 vCPUs (AMD EPYC).", "r²SCAN single point (16 atoms, 360 k-points, spin-polarised): 2.0 min on 16 vCPUs (AMD EPYC).", "Together these used 2.2 vCPU-hours."]}}